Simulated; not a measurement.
{"formula": "Ca2LaPd", "space_group": "Cmcm", "property": "plasma frequency and Fermi velocity", "method": {"name": "r²SCAN", "program": "The DFT code and BoltzTraP2 26.3.1", "known_error": "In our tests on 28 metals, its plasma frequencies missed the measured ones by 13% in the median and were mostly too high, most of all in the magnets Fe and FeSn, at 1.7 and 2.6 times the measured."}, "notes": ["BoltzTraP2 interpolated the bands from 831 irreducible k-points. The sums over the Fermi surface are at 300 K, without spin–orbit coupling. The plasma frequency is Drude's, unscreened. All electrons are taken to have one mean free path λ, which isn't calculated. Correlations that make electrons heavier are left out.", "These are the figures of the magnetic order that is given, and can change much with that order."], "caution": "The crystal's structure or ground state is in some doubt; see the notes after the results.", "structure": {"cell": {"a": 3.977, "b": 12.904, "c": 10.139}, "sites": [["Ca", "8f", 0, 0.1437, 0.0704], ["La", "4c", 0, 0.4179, 0.25], ["Pd", "4c", 0, 0.7592, 0.25]], "relaxed_in": "r²SCAN", "starting_structure": "a calculated one from the Alexandria database"}, "values": {"plasma_frequency_eV": 1.7, "rms_fermi_velocity_1e5_m_per_s": 2.16, "resistivity_times_mean_free_path_1e-16_ohm_m2": 39.0, "lowest_plasma_frequency_eV": 1.45, "highest_plasma_frequency_eV": 1.92, "resistivity_times_mean_free_path_along_best_axis_1e-16_ohm_m2": 29.4, "resistivity_times_mean_free_path_along_worst_axis_1e-16_ohm_m2": 53.8}, "ground_state": {"method": "r²SCAN", "program": "dft", "energy_above_hull_meV_per_atom": 30, "magnetic_order": "antiferromagnetic"}, "notes_on_the_results": {"notes": ["The plasma frequency is 1.92 eV along c, 1.70 along a and 1.45 along b, with a root mean square of 1.70. On their own k-mesh, these sums have 0.77 states per eV and atom at the Fermi level.", "The resistivity times λ is 29.4 × 10⁻¹⁶ Ω m² along c, 41.1 along a and 53.8 along b, with a harmonic mean of 39.0.", "The remaining notes are on the crystal's structure and ground state.", "Each spin is spread over several atoms or lies between them. The spin density's absolute value adds up to 0.78 μB per formula unit, and the moments within atomic spheres, without their signs, to 0.12. The state that counts as parallel spins has a net moment of 0.58 μB per formula unit. DFT often gives a metal weak moments that the real one lacks, so this one's may not be real.", "In its magnetic order, a distortion strains the crystal by up to 0.3% and shifts atoms by up to 0.02 Å, which is averaged out in the structure that is given."]}, "run_times": {"this_property": ["r²SCAN single point with band energies (16 atoms, 216 k-points, bands at 43 k-points, spin-polarised): 13 min on 4 vCPUs (Intel Xeon).", "r²SCAN single point with band energies, 7 runs (16 atoms, 216 k-points, spin-polarised): from 3.0 min (bands at 416 k-points) to 6.3 min (bands at 320 k-points) on 16 vCPUs (Intel Xeon), summing to 29 min.", "BoltzTraP2, band interpolation and Boltzmann transport, 4 runs (16 atoms, 20 bands): from 4 s (43 irreducible k-points) to 9 s (831 irreducible k-points) on 4 vCPUs (AMD EPYC), summing to 24 s.", "Together these used 8.7 vCPU-hours."]}}